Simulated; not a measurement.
{"formula": "Na2Ag3Cd", "space_group": "R-3m", "property": "electric field gradients and quadrupole couplings", "method": {"name": "r²SCAN", "program": "dft", "known_error": "In our tests on 74 crystals, 83 quadrupole couplings of various elements lay typically 10% from the measured ones, and within 25% four times in five, though small ones can be far off."}, "notes": ["The gradients are for atoms at rest. Vzz is the tensor's principal value of largest size. A coupling is the size of eQVzz/h, for the isotope's tabulated quadrupole moment Q (Stone, IAEA, INDC(NDS)-0833, 2021)."], "caution": "Some of these results are doubtful; see the notes after them.", "structure": {"cell": {"a": 5.681, "c": 13.826}, "sites": [["Na", "6c", 0, 0, 0.3772], ["Ag", "9d", 0.5, 0, 0.5], ["Cd", "3a", 0, 0, 0]], "relaxed_in": "r²SCAN", "starting_structure": "a calculated one from the Alexandria database"}, "values": {"sites": {"Na": {"Vzz_1e21_V_per_m2": -0.03}, "Ag": {"Vzz_1e21_V_per_m2": -9.56, "asymmetry": 0.09}, "Cd": {"Vzz_1e21_V_per_m2": -13.1, "asymmetry": 0.01}}}, "ground_state": {"method": "r²SCAN", "program": "dft", "energy_above_hull_meV_per_atom": 0, "magnetic_order": "none"}, "notes_on_the_results": {"notes": ["At Ag and Cd, a coarser mesh of k-points may change the gradient by up to a quarter, or by 0.04 × 10²¹ V/m² where it is small.", "At Na the asymmetry comes out as 0.13, with Vzz along c (towards a neighbouring Na), and 23Na's coupling and highest NQR line as 0.074 and 0.037 MHz. Only Vzz is given as a value, and it shows only that the gradient is near zero, since in a metal so small a one may be mostly the k-mesh's noise.", "The remaining notes are on the crystal's structure and ground state.", "The crystal's relaxation began in space group C2/m with 6 atoms in the primitive cell, and ended within 0.03 Å of the higher symmetry of space group R-3m."]}, "run_times": {"this_property": ["r²SCAN single point with electric field gradients, 2 runs (6 atoms): 15 s (11×11×11 k-mesh) and 29 s (15×15×15 k-mesh) on 16 vCPUs (Intel Xeon)."]}}